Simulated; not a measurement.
{"formula": "Sc5Ga3", "space_group": "P6_3/mcm", "property": "relaxed structure and ground state", "method": {"name": "optB86b-vdW", "program": "VASP 6.6.1", "in_general": "The crystal is relaxed with density functional theory in VASP, a plane-wave PAW code, using optB86b-vdW, a nonlocal van der Waals functional, with spin. DFT starts from a learned potential's guess (PET-MAD or PET-OMat) where that lies near the starting structure, and from the starting structure too where the guess goes far. A few collinear magnetic orders are tried wherever a moment survives, and the relaxation keeps the starting symmetry unless such an order lowers it. All this is at 0 K, for perfectly ordered crystals, without zero-point energy, spin–orbit coupling or a Hubbard U. VASP gives the energies, forces and stresses, and our own optimiser moves the atoms and the cell, with the stress corrected for the finite cutoff."}, "values": {"volume_Å3_per_atom": 20.61, "density_g_per_cm3": 4.37, "formation_energy_eV_per_atom": -0.547, "band_gap_eV": 0.0, "magnetic_order": "none"}, "structure": {"cell": {"a": 8.043, "c": 5.885}, "sites": [["Sc", "4d", "1/3", "2/3", 0], ["Sc", "6g", 0.2398, 0, 0.25], ["Ga", "6g", 0.6001, 0, 0.25]], "relaxed_in": "optB86b-vdW", "starting_structure": "a calculated one from the Materials Project", "before_relaxation": {"space_group": "P6_3/mcm", "cell": {"a": 8.092, "c": 5.948}, "sites": [["Sc", "4d", "1/3", "2/3", 0], ["Sc", "6g", 0.2447, 0, 0.25], ["Ga", "6g", 0.603, 0, 0.25]]}}, "notes_on_the_results": {"notes": ["Relaxed Sc₅Ga₃: space group P6_3/mcm, 16 atoms in the primitive cell, 20.61 Å³ per atom, 4.37 g/cm³", "Neighbours: Sc1 has 6 Ga at 2.86 Å and 8 Sc (2 at 2.94 and 6 at 3.45 Å). Sc2 has 5 Ga (2 at 2.80, 1 at 2.90 and 2 at 3.21 Å) and 10 Sc (2 at 3.34, 4 at 3.45 and 4 at 3.52 Å). Ga has 9 Sc at 2.80 to 3.21 Å. The shortest Ga–Ga distance is 3.35 Å.", "Formation energy: −0.547 eV per atom, from hcp Sc (space group P6_3/mmc) and α-Ga (space group Cmce).", "Magnetism: no moments. No lower state came from starting with parallel or opposed spins.", "Band gap (optB86b-vdW): none, so it is a metal. The density of states at the Fermi level, averaged over about 0.1 eV, is 1.28 per eV per atom."]}, "run_times": {"this_calculation": ["The learned potential PET-MAD, first guess at the structure, which DFT may not use (16 atoms): 12 s on 4 vCPUs (Intel Xeon).", "VASP, optB86b-vdW single point, 10 runs (16 atoms): from 1.7 min to 4.8 min (both of those: 96 k-points, spin-polarised, light settings) on 32 vCPUs, summing to 29 min.", "The learned potential PET-OMat, finite-difference Hessian to precondition DFT's relaxation (16 atoms): 9 s on 4 vCPUs (AMD EPYC).", "VASP, optB86b-vdW relaxation (16 atoms, 80 k-points, 5 steps): 6.5 min on 32 vCPUs (Intel Xeon).", "VASP, optB86b-vdW single point with band energies (16 atoms, 175 k-points, bands at 64 k-points): 6.6 min on 32 vCPUs (AMD EPYC).", "Together these used 23 vCPU-hours."]}}